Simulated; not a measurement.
{"formula": "GaBF4", "space_group": "Pnma", "property": "orbital make-up of the electronic states", "method": {"name": "r²SCAN, with Löwdin's projections of the states", "program": "our DFT code", "known_error": "In our tests on 61 crystals, our DFT code and VASP agreed within 0.05 eV on a centre and 1 point on a share nine times in ten, but another choice of orbitals often changes a share by 10 to 60% of itself, and typically moves a centre by 0.1 eV, or by 0.3 for an early metal's d and 0.7 for a metal's p."}, "notes": ["Our DFT code projects the states on free atoms' orbitals, made orthogonal by Löwdin's method, and our own script averages over energy, so counts and shares are approximate.", "A shell's centre is the mean energy of the middle 80% of its filled states, over all its element's atoms, and its marks are the means around their 10% and 90% points. Its count includes its share of the bonds, so a formally empty shell has one too.", "What a shell has below the lowest energy that is counted, as in the 2s bands of N, O and F, is left out, so its count can be short.", "Energies are from the valence-band top, and states are counted down to −12 eV, or −17 for Ga 4s. A shell may have gaps between its marks, so its centre is a mean and needn't be a level. Weight in a distant band can pull a mark far out, and the centre too.", "The shares of the highest filled and the lowest empty state are means over any states that are degenerate with them. Those within 0.3 eV can differ, since a flatter band nearby can outweigh that state.", "The rest of the states lies in shells that aren't named, such as most elements' outer s, or in no orbital, as between the atoms.", "The remaining notes are on the crystal's structure and ground state.", "The gap of a halide in r²SCAN is typically 25 to 35% too narrow, by our tests."], "values": {"filled_shells": {"Ga 4s": {"electrons_per_atom": 1.9, "centre_eV": -0.85, "lower_mark_eV": -4.7, "upper_mark_eV": -0.1}, "Ga 4p": {"electrons_per_atom": 0.4, "centre_eV": -4.1, "lower_mark_eV": -6.9, "upper_mark_eV": -1.3}, "B 2p": {"electrons_per_atom": 0.8, "centre_eV": -6.15, "lower_mark_eV": -6.4, "upper_mark_eV": -5.2}, "F 2p": {"electrons_per_atom": 5.5, "centre_eV": -3.97, "lower_mark_eV": -6.7, "upper_mark_eV": -2.3}}, "shares_within_0.3_eV_of_the_valence_band_top_percent": {"Ga 4s": 75, "F 2p": 22, "Ga 4p": 2, "B 2p": 1, "the rest": 1}, "shares_within_0.3_eV_of_the_conduction_band_bottom_percent": {"Ga 4p": 87, "F 2p": 3, "Ga 4s": 1, "the rest": 9}, "shares_of_the_highest_filled_state_percent": {"Ga 4s": 73, "F 2p": 24, "Ga 4p": 2, "B 2p": 1, "the rest": 1}, "shares_of_the_lowest_empty_state_percent": {"Ga 4p": 87, "F 2p": 2, "the rest": 10}}, "structure": {"cell": {"a": 8.698, "b": 5.434, "c": 7.098}, "sites": [["Ga", "4c", 0.1929, 0.25, 0.1842], ["B", "4c", 0.076, 0.25, 0.6778], ["F", "4c", 0.1923, 0.25, 0.5396], ["F", "4c", 0.4312, 0.25, 0.9039], ["F", "8d", 0.0943, 0.0388, 0.791]], "relaxed_in": "r²SCAN", "starting_structure": "a calculated one from the Alexandria database"}, "ground_state": {"method": "r²SCAN", "program": "our DFT code", "energy_above_hull_meV_per_atom": 11, "magnetic_order": "none"}, "run_times": {"this_property": ["Our DFT code, r²SCAN single point with density of states (24 atoms, 60 k-points, 560-point k-mesh for the density of states): 28 s on 16 vCPUs (AMD EPYC)."]}}